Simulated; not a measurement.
{"formula": "Ti2NiPtAl2", "space_group": "P-6m2", "property": "orbital make-up of the electronic states", "method": {"name": "r²SCAN, with Löwdin's projections of the states", "program": "our DFT code", "known_error": "In our tests on 61 crystals, our DFT code and VASP agreed within 0.05 eV on a centre and 1 point on a share nine times in ten, but another choice of orbitals often changes a share by 10 to 60% of itself, and typically moves a centre by 0.1 eV, or by 0.3 for an early metal's d and 0.7 for a metal's p."}, "notes": ["Our DFT code projects the states on free atoms' orbitals, made orthogonal by Löwdin's method, and our own script averages over energy, so counts and shares are approximate.", "A shell's centre is the mean energy of the middle 80% of its filled states, over all its element's atoms, and its marks are the means around their 10% and 90% points. Its count includes its share of the bonds, so a formally empty shell has one too.", "Energies are from the Fermi level, and states are counted down to −12 eV, or −17 for Ti 3d and Al 3p. A shell may have gaps between its marks, so its centre is a mean and needn't be a level. Weight in a distant band can pull a mark far out, and the centre too.", "Densities of states are of both spins, and are converged to about 5%, except beside narrow peaks and in dips. Those at the Fermi level are averaged over about 0.1 eV, so beside a steep edge they take in its tail.", "The rest of the states lies in shells that aren't named, such as most elements' outer s, or in no orbital, as between the atoms. Most metals' empty p shells aren't projected on, so their neighbours' counts and shares take in part of that weight.", "These states are calculated without spin–orbit coupling, which would split Pt 5d.", "The remaining notes are on the crystal's structure and ground state.", "r²SCAN can give a metal moments that are too large, or that the real one lacks, and can choose the wrong order."], "structure": {"cell": {"a": 4.321, "c": 5.436}, "sites": [["Ti", "2g", 0, 0, 0.2395], ["Ni", "1c", "1/3", "2/3", 0], ["Pt", "1f", "2/3", "1/3", 0.5], ["Al", "1d", "1/3", "2/3", 0.5], ["Al", "1e", "2/3", "1/3", 0]], "relaxed_in": "r²SCAN", "starting_structure": "a calculated one from the Open Quantum Materials Database"}, "values": {"filled_shells": {"Ti 3d": {"electrons_per_atom": 2.9, "centre_eV": -1.97, "lower_mark_eV": -5.2, "upper_mark_eV": -0.4}, "Ni 3d": {"electrons_per_atom": 8.8, "centre_eV": -2.17, "lower_mark_eV": -3.1, "upper_mark_eV": -1.1}, "Pt 5d": {"electrons_per_atom": 9.0, "centre_eV": -4.39, "lower_mark_eV": -5.7, "upper_mark_eV": -2.3}, "Al 3p": {"electrons_per_atom": 2.5, "centre_eV": -3.3, "lower_mark_eV": -6.6, "upper_mark_eV": -0.7}}, "states_at_the_fermi_level_per_eV_per_atom": 0.53, "mean_states_per_eV_per_atom_in_ranges_from_the_fermi_level": {"−1.5 to 0 eV": 0.7, "−0.3 to 0 eV": 0.6, "0 to 0.3 eV": 0.65, "0 to 1.5 eV": 0.89}, "shares_at_the_fermi_level_percent": {"Ti 3d": 54, "Al 3p": 17, "Ni 3d": 13, "Pt 5d": 7, "the rest": 9}, "states_at_the_fermi_level_per_eV_per_atom_of_its_element": {"Ti 3d": 0.86, "Ni 3d": 0.41, "Pt 5d": 0.21, "Al 3p": 0.27}}, "ground_state": {"method": "r²SCAN", "program": "our DFT code", "energy_above_hull_meV_per_atom": 52, "magnetic_order": "antiferromagnetic"}, "notes_on_the_results": {"notes": ["Within 1.5 eV of the Fermi level the density of states, per eV and atom and averaged over about 0.1 eV, is highest (1.04) at +0.55 eV. Within 1.5 eV of the Fermi level it is lowest (0.51) at −0.40 eV."]}, "run_times": {"this_property": ["Our DFT code, r²SCAN single point with density of states (24 atoms, 180 k-points, 900-point k-mesh for the density of states, spin-polarised): 3.7 min on 16 vCPUs (AMD EPYC)."]}}